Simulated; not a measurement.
{"formula": "MgFeInO4", "space_group": "Imma", "property": "refractive index and optical absorption", "method": {"name": "r²SCAN+U by independent particles, moved to HSE06's gap, without excitons, local fields, phonons or spin–orbit coupling", "program": "dft", "known_error": "We have no test on magnets, and in our tests on 54 other crystals with direct gaps over 1.2 eV, it missed the refractive index measured below the gap by 3% on average."}, "notes": ["In a magnet one shift for all transitions is crude, and those within an ion's own shell, which colour many such crystals, are missing.", "Spin–orbit coupling, which is left out, may change the gap and this spectrum.", "The onsets share the error of HSE06's gap. In our tests on 44 magnetic insulators of 3d metals, HSE06 missed the measured gap, mostly an edge of absorption, by 0.7 eV on average, and was usually too wide.", "The remaining notes are on the crystal's structure and ground state.", "In our tests on oxides, the gap in r²SCAN with a U missed measured ones by 0.5 eV on average, and was about as often too wide as too narrow.", "r²SCAN+U can choose the wrong magnetic order, or give one to a crystal that really has none."], "structure": {"cell": {"a": 6.074, "b": 6.185, "c": 8.61}, "sites": [["Mg", "4c", 0.25, 0.25, 0.25], ["Fe", "4e", 0, 0.25, 0.6294], ["In", "4a", 0, 0, 0], ["O", "8h", 0, 0.0105, 0.2498], ["O", "8i", 0.2479, 0.25, 0.0069]], "relaxed_in": "r²SCAN+U (U = 2.5 eV on Fe)", "starting_structure": "a calculated one from the Alexandria database"}, "values": {"refractive_index_at_long_wavelengths": 1.95, "electronic_permittivity": 3.8, "refractive_index_at_589_nm": 2.0, "refractive_index_at_589_nm_by_polarisation": {"along a": 1.98, "along b": 2.02, "along c": 2.01}, "birefringence_at_long_wavelengths": 0.029, "birefringence_at_589_nm": 0.032, "abbe_number": 24, "onset_of_direct_absorption_at_1_per_μm_eV": 4.28, "onset_above_band_gap_eV": 0.15, "onset_of_direct_absorption_at_10_per_μm_eV": 4.48, "direct_absorption_at_589_nm_per_μm": 0, "efficiency_of_an_ideal_solar_cell_0.5_μm_thick_by_direct_absorption_percent": 0.0}, "ground_state": {"method": "r²SCAN+U", "program": "dft", "energy_above_hull_meV_per_atom": 54, "magnetic_order": "antiferromagnetic"}, "notes_on_the_results": {"notes": ["Every transition is moved up by 1.10 eV, which makes the least direct gap 4.19 eV, as in HSE06. The band gap in HSE06 is 4.14 eV, and without phonons nothing is absorbed between the two.", "The transition across r²SCAN+U's least direct gap is forbidden or nearly so: its Kane energy 2|p|²/m is under 0.01 eV. The first transition at that point whose mean Kane energy is 1 eV or more lies 2.11 eV higher.", "Some polarisation reaches 1 per μm at 4.24 eV, and at 4.37 eV all of them do, a spread of 0.13 eV. By axis, it is first reached at 4.35 eV along a, 4.24 eV along b and 4.37 eV along c.", "Up to 11 eV, the mean ε₂, smoothed, has peaks of 3.8 at 5.2 eV and 3.0 at 7.7 eV."]}, "run_times": {"this_property": ["HSE06 single point with band energies (28 atoms, 3×3×3 k-mesh, bands at 10 k-points, spin-polarised): 67 s on 16 vCPUs (AMD EPYC).", "r²SCAN+U single point with independent-particle optics, 2 runs (28 atoms, 108 k-points, spin-polarised): 56 s (1 k-point for the optics, 62 empty bands) and 19 min (95 empty bands) on 16 vCPUs (AMD EPYC).", "Together these used 5.6 vCPU-hours."]}}